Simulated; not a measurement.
{"formula": "CsYPuBr6", "space_group": "P-31c", "property": "magnetic ground state among collinear orders", "method": {"name": "r²SCAN+U (U = 1 eV on Pu)", "program": "dft", "known_error": "Our tests don't give its error for the magnetic order of a compound of Np or Pu, and it can choose the wrong order, or give one to a crystal that really has none."}, "notes": ["The moments are spins alone, and a site's is that within a sphere whose radius is about 0.4 of its atom's shortest bond.", "The values with spin–orbit coupling rest on a further run, with no atom moved and the spins started along c. All the others leave it out. A small change in an actinide's spin doesn't show that the coupling matters little.", "The moments on plutonium are the spins alone, without the orbital moment, which opposes the spin and is usually as large or larger. The real moments on plutonium, and their order, may be quite different, or they may vanish. With five 5f electrons plutonium's real moment is about 1 μB at most, and with six it is zero, so a larger spin here doesn't mean a larger real moment.", "With spin–orbit coupling a gap in r²SCAN+U is usually too narrow, so it needn't be nearer the real one than the gap without."], "caution": "Some of these results are doubtful; see the notes after them.", "structure": {"cell": {"a": 7.6, "c": 15.836}, "sites": [["Cs", "2b", 0, 0, 0], ["Y", "2c", "1/3", "2/3", 0.25], ["Pu", "2d", "2/3", "1/3", 0.25], ["Br", "12i", 0.021, 0.3809, 0.1461]], "relaxed_in": "r²SCAN+U (U = 1 eV on Pu)", "starting_structure": "a calculated one from the Alexandria database"}, "values": {"magnetic_order": "ferromagnetic", "kind_of_order_is_decided_in_this_method": false, "net_moment_μB_per_formula_unit": 6.0, "magnetisation_T": 0.18, "site_moments_μB": {"Y": 0.04, "Pu": 5.55}, "with_spin_orbit": {"sizes_of_spin_moments_μB": {"Pu": 5.37}, "net_spin_moment_μB_per_formula_unit": 5.86}, "without_it_on_the_same_k_points": {"sizes_of_spin_moments_μB": {"Pu": 5.55}, "net_spin_moment_μB_per_formula_unit": 6.0}, "list_of_orders": [{"order": "parallel spins", "energy_meV_per_magnetic_atom": 0}, {"order": "spins opposed in none of the Pu–Pu pairs at 7.60 Å and half at 9.05 Å", "energy_meV_per_magnetic_atom": 0.0}, {"order": "spins opposed in none of the Pu–Pu pairs at 7.60 Å and all at 9.05 Å", "energy_meV_per_magnetic_atom": 0.0}, {"order": "spins opposed in 2/3 of the Pu–Pu pairs at 7.60 Å and 1/3 at 9.05 Å", "energy_meV_per_magnetic_atom": 0.4}]}, "ground_state": {"method": "r²SCAN+U", "program": "dft", "energy_above_hull_meV_per_atom": 6}, "notes_on_the_results": {"notes": ["By their coarse meshes of k-points, the list's energies can be several meV off.", "The magnetic order is undecided, since the lowest states are too close to rank with confidence. One of them has opposed spins and no net moment, and the values are for another. The spins lie 7.6 Å or more apart and hardly couple, so they would be paramagnetic at all but the lowest temperatures.", "This is the lowest state found from six collinear starts. The list's distances and energies, per Pu, are from rougher runs with fewer k-points, on the structure relaxed from parallel spins. The list leaves out further states, from +0.4 up.", "The electrons with a U may settle in several states, and this is the lowest that a search found in this cell."]}}